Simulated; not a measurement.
{"property": "hyperfine couplings of a paramagnetic defect, as ESR and ENDOR would see them", "host": "β-Si₃N₄", "formula": "Si3N4", "defect": "Mg on a site of Si next to O on a site of N", "symbol": "Mg_Si–O_N", "charge": 0, "spin_S": "1/2", "lies_on": "site 2 of N's 2 kinds (3 Si at a mean 1.74 Å in the crystal)", "method": "Every coupling is calculated by DFT, and not measured, in the plane-wave PAW program VASP 6.6.1 (a patched build), with the tensors as in Szász, Hornos, Marsman and Gali (Phys. Rev. B 88, 075202). Each is under its method's name: the screened hybrid HSE06; DD-PBE0, an unscreened hybrid with a share of 1/ε∞ = 0.248 of exact exchange (with ε∞ from r²SCAN in our DFT code); the meta-GGA r²SCAN; or the GGA PBEsol. With less exact exchange a trapped carrier tends to spread further. The cell has 168 sites, on r²SCAN's lattice from our DFT code, with the Γ point alone, a cutoff of 405 eV and the PAW files Mg_pv, N, O and Si_GW. The starting structure and the spin came from an earlier search over sites, shapes and spins, in r²SCAN and HSE06 in our DFT code. HSE06 relaxed it at that spin, aiming at forces under 0.05 eV/Å. Each method was then made self-consistent at that one structure and spin, from HSE06's orbitals. The contact term includes VASP's perturbative term for the core's polarisation at N and O, which VASP finds with a GGA's potential in every method. It leaves out the frozen core's polarisation at Mg and Si. The calculation is scalar-relativistic, with no spin–orbit coupling, and so has no g shift and no orbital term. It has no vibrations either. Nuclear spins, moments and abundances are from EasySpin's table, after Stone (IAEA INDC(NDS)-0658 and 0650).", "lab_check": "For nuclei other than transition-metal guests' own, the method passed its check against 73 measured couplings of 45 centres: HSE06's median error in a coupling's size was 7%, with 65 within 30%. DD-PBE0's was 7%, r²SCAN's 10% and PBEsol's 19%. HSE06's median error in 16 measured quadrupole couplings' sizes was 8%, and 58 of 71 centres had the point group of their source's model. Signs weren't checked, and many of the measured values were read from abstracts or from others' tables. Another 8 measured centres have no finished calculation.", "known_error": "In tests in HSE06 on a few centres, the largest coupling of the atom with the most spin changed by up to 7% in a cell twice as large (5 centres, in SiC, AlN, Si₃N₄ and HfO₂), by up to 3% with a higher cutoff and finer grids (9 centres), and by under 1% when relaxed further (10). In the first two of those tests, weaker couplings changed by up to 11% and 6%. All of those were at the Γ point. For five more centres in smaller cells of InGaZnO₄, In₂O₃ and ZnO, three of them at a mean-value point, the higher cutoff and finer grids changed none by over 4%. In narrower gaps the spin reaches further, and the errors are larger: for Se⁺ in Si, in PBEsol, 512 sites on a mesh changed the nearest Si's coupling by about 20%, and a weaker one by over a factor of two. Each PAW file was tested on a few small radicals or free ions, against all-electron X2C in PySCF in the same functional, with the coupling's operator by our own code. Each isotope below has VASP's error in a for the worst test with s-like spin, and for the worst with pure p or d spin, whose a comes from polarisation alone, where there was such a test. Those errors are percentages of the all-electron HSE06 value, and a positive one lies on the side away from zero. With p or d spin, much of r²SCAN's and PBEsol's difference from HSE06 in a is this error in the core's treatment, so b and the atoms' spins compare the functionals more fairly. The field gradients weren't tested in that way. Quadrupole couplings of B, Zn, Ga, Ge and In may be somewhat off. Searching 61 defects again, with three times the random moves, found a lower state at 7 of their 183 stable charges (4%).", "definitions": "Couplings are for H = S·A·I, with the state's whole spin S, and include the sign of the isotope's magnetic moment. The isotropic part a is the contact term. The axial part b is half of the dipolar principal value of largest size, so an axial tensor has a + 2b along its axis and a − b across it. At g = 2, 28.0 MHz splits a line by 1 mT. Vzz is the electric field gradient's principal value of largest size, and η is |Vxx − Vyy|/|Vzz|. In the methods other than HSE06, b and Vzz are from the principal values whose axes lie nearest to HSE06's. An atom's spin is the net spin, in electrons, of all the space that is nearer to it than to any other atom, so a vacancy's is shared among its neighbours. The parts by angular momentum are those within its PAW sphere, which misses much of a diffuse orbital and can take in some of a neighbour's. Places are in Å from the defect's middle. They and the axes are in the Cartesian frame of the primitive cell below. A small v is a vacancy.", "structure_in_HSE06": {"in_words": "One O lies on a 3-fold site of N, with 2 Si at 1.68 to 1.70 Å and 1 Mg at 1.96 Å. One Mg lies on a 4-fold site of Si, with 3 N at 1.91 to 2.00 Å and 1 O at 1.96 Å. Those two atoms are 1.96 Å apart.", "atoms_as_element_x_y_z_spin": ["O 0.00 0.49 -0.84 0.00", "Mg 0.00 -0.49 0.84 0.00", "Si -0.01 -0.58 -2.13 0.00", "Si -0.20 2.17 -0.65 0.00", "N 0.05 0.49 2.49 0.00", "N -1.50 -1.68 0.83 0.00", "N 1.55 -1.75 0.83 0.74"]}, "spin_on_all_atoms_by_element": {"HSE06": {"Mg": 0.0, "N": 0.99, "O": 0.0, "Si": 0.01}, "DD-PBE0": {"Mg": 0.0, "N": 0.99, "O": 0.0, "Si": 0.01}, "r²SCAN": {"Mg": 0.0, "N": 1.0, "O": 0.0, "Si": 0.0}, "PBEsol": {"Mg": 0.0, "N": 0.98, "O": 0.0, "Si": 0.02}}, "isotopes": {"²⁵Mg": {"I": "5/2", "γ/2π_MHz/T": -2.608, "Q_barn": 0.199, "natural_abundance_percent": 10.0, "tests_on_radicals": {"with s-like spin": {"all_electron_a_in_HSE06_MHz": -177, "VASP's_error_percent": {"HSE06": 0, "r²SCAN": -6, "PBEsol": 0}}, "VASP's_error_in_b_in_HSE06_percent": 1}}, "¹⁷O": {"I": "5/2", "γ/2π_MHz/T": -5.774, "Q_barn": -0.0256, "natural_abundance_percent": 0.038, "tests_on_radicals": {"with s-like spin": {"all_electron_a_in_HSE06_MHz": -275, "VASP's_error_percent": {"HSE06": 3, "r²SCAN": 15, "PBEsol": 6}}, "with pure p spin": {"all_electron_a_in_HSE06_MHz": -58.8, "VASP's_error_percent": {"HSE06": 5, "r²SCAN": 69, "PBEsol": 19}}, "VASP's_error_in_b_in_HSE06_percent": 2}}, "¹⁴N": {"I": "1", "γ/2π_MHz/T": 3.078, "Q_barn": 0.02044, "natural_abundance_percent": 99.632, "tests_on_radicals": {"with s-like spin": {"all_electron_a_in_HSE06_MHz": 127, "VASP's_error_percent": {"HSE06": 2, "r²SCAN": 13, "PBEsol": 5}}, "with pure p spin": {"all_electron_a_in_HSE06_MHz": 26.2, "VASP's_error_percent": {"HSE06": 6, "r²SCAN": 67, "PBEsol": 22}}, "VASP's_error_in_b_in_HSE06_percent": 3}}, "²⁹Si": {"I": "1/2", "γ/2π_MHz/T": -8.465, "natural_abundance_percent": 4.6832, "tests_on_radicals": {"with s-like spin": {"all_electron_a_in_HSE06_MHz": -416, "VASP's_error_percent": {"HSE06": 1, "r²SCAN": -5, "PBEsol": 2}}, "with pure p spin": {"all_electron_a_in_HSE06_MHz": -145, "VASP's_error_percent": {"HSE06": 3, "r²SCAN": -15, "PBEsol": 8}}, "VASP's_error_in_b_in_HSE06_percent": -1}}}, "about_the_shells": "No symmetry was imposed on the runs. The approximate point group has those of the crystal's operations that keep the nearby atoms within 0.07 Å (0.2 Å in a flexible network, if its bonds match), and the main spins and their couplings within 15%, in HSE06 or on a mesh if one was run. Spins and tensors are averaged over it, since the supercell and its k-point often have less symmetry than the defect. Where they split like nuclei by more than that, the group found is too low. A shell is the nuclei of one element that lie about as far from the defect's middle and whose principal values match within about 5% of the largest, by symmetry or by chance. Its values are their mean, and its place, neighbours and axis are those of one of them. Only the defect's own atoms, those with the most spin and the most strongly coupled are given, and none that lies nearly as close to the defect's image in the next cell. The values are for one frozen structure, whose spin can be gathered on fewer atoms than ESR finds. A real centre that hops or tunnels between like distortions shows their average, and one on another of the host's sites may differ.", "approximate_point_group": "C1", "shells": [{"nucleus": "²⁵Mg", "count": 1, "role": "the defect's own", "place_Å": "0.00 -0.49 0.84", "from_the_nearest_atom_with_the_most_spin_Å": 2.0, "neighbours": "3 N at 1.91 to 2.00 Å and 1 O at 1.96 Å", "spin_on_each_atom": {"HSE06": -0.001, "DD-PBE0": -0.001, "r²SCAN": -0.002, "PBEsol": -0.001}, "spin_in_its_sphere_in_HSE06": {"s": -0.001, "p": -0.001}, "isotropic_a_MHz": {"HSE06": 3.12, "DD-PBE0": 3.12, "r²SCAN": 2.94, "PBEsol": 2.4}, "axial_b_MHz": {"HSE06": -0.17, "DD-PBE0": -0.18, "r²SCAN": -0.15, "PBEsol": -0.14}, "principal_values_in_HSE06_MHz": [3.4, 3.2, 2.77], "axis_of_b_in_HSE06": "0.68 -0.68 0.27", "quadrupole_coupling_eQVzz/h_MHz": {"HSE06": -9.56, "DD-PBE0": -9.52, "r²SCAN": -9.33, "PBEsol": -8.45}, "η_in_HSE06": 1.0}, {"nucleus": "¹⁷O", "count": 1, "role": "the defect's own", "place_Å": "0.00 0.49 -0.84", "from_the_nearest_atom_with_the_most_spin_Å": 3.2, "neighbours": "2 Si at 1.68 to 1.70 Å and 1 Mg at 1.96 Å", "spin_on_each_atom": {"HSE06": -0.001, "DD-PBE0": -0.001, "r²SCAN": 0.0, "PBEsol": 0.0}, "isotropic_a_MHz": {"HSE06": 1.57, "DD-PBE0": 1.57, "r²SCAN": 1.48, "PBEsol": 1.02}, "core's_part_of_a_in_HSE06_MHz": 0.05, "axial_b_MHz": {"HSE06": -0.23, "DD-PBE0": -0.23, "r²SCAN": -0.22, "PBEsol": -0.21}, "principal_values_in_HSE06_MHz": [1.88, 1.73, 1.1], "axis_of_b_in_HSE06": "0.43 -0.45 0.78", "quadrupole_coupling_eQVzz/h_MHz": {"HSE06": -5.32, "DD-PBE0": -5.31, "r²SCAN": -5.19, "PBEsol": -5.06}, "η_in_HSE06": 0.51}, {"nucleus": "¹⁴N", "count": 1, "role": "the one with the most spin in HSE06", "place_Å": "1.55 -1.75 0.83", "neighbours": "2 Si at 1.74 Å and 1 Mg at 2.00 Å", "spin_on_each_atom": {"HSE06": 0.737, "DD-PBE0": 0.74, "r²SCAN": 0.681, "PBEsol": 0.537}, "spin_in_its_sphere_in_HSE06": {"s": 0.018, "p": 0.487}, "isotropic_a_MHz": {"HSE06": 23.6, "DD-PBE0": 23.1, "r²SCAN": 42.5, "PBEsol": 13.4}, "core's_part_of_a_in_HSE06_MHz": -35.3, "axial_b_MHz": {"HSE06": 35.8, "DD-PBE0": 36.0, "r²SCAN": 33.8, "PBEsol": 25.9}, "principal_values_in_HSE06_MHz": [95.2, -12.3, -12.2], "axis_of_b_in_HSE06": "-0.03 0.02 1.00", "quadrupole_coupling_eQVzz/h_MHz": {"HSE06": 4.87, "DD-PBE0": 4.89, "r²SCAN": 4.4, "PBEsol": 3.2}, "η_in_HSE06": 0.69}, {"nucleus": "²⁹Si", "count": 1, "place_Å": "3.09 -0.94 0.85", "from_the_nearest_atom_with_the_most_spin_Å": 1.74, "neighbours": "4 N at 1.72 to 1.74 Å", "spin_on_each_atom": {"HSE06": 0.002, "DD-PBE0": 0.002, "r²SCAN": -0.001, "PBEsol": 0.003}, "spin_in_its_sphere_in_HSE06": {"s": -0.003, "p": -0.007, "d": 0.007}, "isotropic_a_MHz": {"HSE06": 28.6, "DD-PBE0": 28.6, "r²SCAN": 27.6, "PBEsol": 20.0}, "axial_b_MHz": {"HSE06": 0.25, "DD-PBE0": 0.25, "r²SCAN": 0.23, "PBEsol": 0.33}, "principal_values_in_HSE06_MHz": [29.1, 28.5, 28.2], "axis_of_b_in_HSE06": "-0.06 1.00 -0.02"}, {"nucleus": "²⁹Si", "count": 1, "place_Å": "1.22 -3.46 0.85", "from_the_nearest_atom_with_the_most_spin_Å": 1.74, "neighbours": "4 N at 1.72 to 1.74 Å", "spin_on_each_atom": {"HSE06": 0.005, "DD-PBE0": 0.006, "r²SCAN": 0.003, "PBEsol": 0.006}, "spin_in_its_sphere_in_HSE06": {"s": -0.003, "p": -0.007, "d": 0.008}, "isotropic_a_MHz": {"HSE06": 27.4, "DD-PBE0": 27.3, "r²SCAN": 26.6, "PBEsol": 18.7}, "axial_b_MHz": {"HSE06": 0.38, "DD-PBE0": 0.38, "r²SCAN": 0.39, "PBEsol": 0.41}, "principal_values_in_HSE06_MHz": [28.1, 27.1, 26.9], "axis_of_b_in_HSE06": "0.76 -0.64 0.00"}, {"nucleus": "¹⁴N", "count": 1, "place_Å": "1.40 -1.63 3.67", "from_the_nearest_atom_with_the_most_spin_Å": 2.85, "neighbours": "3 Si at 1.74 to 1.77 Å", "spin_on_each_atom": {"HSE06": 0.09, "DD-PBE0": 0.089, "r²SCAN": 0.103, "PBEsol": 0.107}, "spin_in_its_sphere_in_HSE06": {"s": 0.003, "p": 0.067}, "isotropic_a_MHz": {"HSE06": 6.45, "DD-PBE0": 6.34, "r²SCAN": 8.53, "PBEsol": 4.47}, "core's_part_of_a_in_HSE06_MHz": -5.02, "axial_b_MHz": {"HSE06": 5.19, "DD-PBE0": 5.14, "r²SCAN": 5.83, "PBEsol": 5.64}, "principal_values_in_HSE06_MHz": [16.8, 1.26, 1.25], "axis_of_b_in_HSE06": "0.00 0.00 1.00", "quadrupole_coupling_eQVzz/h_MHz": {"HSE06": -1.43, "DD-PBE0": -1.44, "r²SCAN": -1.32, "PBEsol": -1.22}, "η_in_HSE06": 0.08}, {"nucleus": "¹⁴N", "count": 1, "place_Å": "1.39 -1.61 -1.95", "from_the_nearest_atom_with_the_most_spin_Å": 2.79, "neighbours": "3 Si at 1.74 to 1.76 Å", "spin_on_each_atom": {"HSE06": 0.079, "DD-PBE0": 0.078, "r²SCAN": 0.086, "PBEsol": 0.089}, "spin_in_its_sphere_in_HSE06": {"s": 0.003, "p": 0.058}, "isotropic_a_MHz": {"HSE06": 7.0, "DD-PBE0": 6.92, "r²SCAN": 8.59, "PBEsol": 4.96}, "core's_part_of_a_in_HSE06_MHz": -4.38, "axial_b_MHz": {"HSE06": 4.57, "DD-PBE0": 4.54, "r²SCAN": 4.96, "PBEsol": 4.7}, "principal_values_in_HSE06_MHz": [16.1, 2.44, 2.43], "axis_of_b_in_HSE06": "0.00 0.01 1.00", "quadrupole_coupling_eQVzz/h_MHz": {"HSE06": -1.56, "DD-PBE0": -1.57, "r²SCAN": -1.49, "PBEsol": -1.4}, "η_in_HSE06": 0.17}, {"nucleus": "²⁹Si", "count": 1, "place_Å": "1.19 -3.36 3.74", "from_the_nearest_atom_with_the_most_spin_Å": 3.34, "neighbours": "4 N at 1.73 to 1.74 Å", "spin_on_each_atom": {"HSE06": 0.0, "DD-PBE0": 0.0, "r²SCAN": 0.0, "PBEsol": 0.001}, "spin_in_its_sphere_in_HSE06": {"p": -0.001, "d": 0.001}, "isotropic_a_MHz": {"HSE06": 3.98, "DD-PBE0": 3.93, "r²SCAN": 4.77, "PBEsol": 4.29}, "axial_b_MHz": {"HSE06": -0.49, "DD-PBE0": -0.49, "r²SCAN": -0.49, "PBEsol": -0.39}, "principal_values_in_HSE06_MHz": [4.54, 4.4, 3.01], "axis_of_b_in_HSE06": "0.00 -0.52 0.85"}], "agreement_between_methods": {"about": "Each is against HSE06. The overlap is 1 − Σ|s − s′|/Σ(|s| + |s′|) over all atoms, and is 1 where their spins are the same. The counts and the mean are over the shells above that have a principal value of 5 MHz or more in HSE06, and the mean is of the changes' sizes, in the principal value whose axis lies nearest to that of HSE06's largest. DD-PBE0 has nearly HSE06's share of exact exchange in this host, so their agreement is little test.", "DD-PBE0": {"overlap_of_the_atoms'_spins": 1.0, "shells_with_the_same_sign_of_a": "5 of 5", "same_strongest_shell": true, "mean_change_in_the_largest_principal_value_percent": 0}, "r²SCAN": {"overlap_of_the_atoms'_spins": 0.94, "shells_with_the_same_sign_of_a": "5 of 5", "same_strongest_shell": true, "mean_change_in_the_largest_principal_value_percent": 11}, "PBEsol": {"overlap_of_the_atoms'_spins": 0.8, "shells_with_the_same_sign_of_a": "5 of 5", "same_strongest_shell": true, "mean_change_in_the_largest_principal_value_percent": 22}}, "host_crystal": {"space_group": "P6_3/m", "primitive_cell_Å": ["0.0000 0.0000 -2.9061", "3.8027 -6.5865 0.0000", "-7.6055 0.0000 0.0000"], "supercell_matrix": [[0, 2, 1], [0, 1, -1], [-4, -1, 0]], "nearest_image_Å": 13.2}, "run_times": ["a rough start in PBEsol or PBEsol+U, an HSE06 relaxation, and the couplings in HSE06 and then in the three other methods, in VASP (168 atoms): 1,695 s on 16 vCPUs (Intel Xeon)."]}